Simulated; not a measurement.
{"material": "amorphous SiO₂/largely crystalline HfO₂ with an oxide layer of 75% P and 25% Dy", "family": "dipole layers between amorphous silica and largely crystalline hafnia", "design": {"dopant": "Dy", "codopant": "P", "share": 75}, "added_cations_1e14_per_cm2": {"Dy": 1.81, "P": 5.44}, "method": "Learned potentials made this structure. NEP89 quenched the two films, and PET-MAD relaxed them, and then, with every mass set to 25 u, melted the middle of the stack at 5000 K, held it at 3200 K for 4.5 ps, cooled it to 1400 K in 9 ps and then to 100 K, and relaxed it. r²SCAN in our DFT code at 500 eV (PAW, Γ point, dipole correction) then relaxed it for up to 12 steps, towards 0.12 eV/Å. Atoms tagged 0 stayed where the potentials put them, and those tagged 2 moved as one body. The undoped stacks' and crystalline oxides' values were calculated beforehand in our DFT code, with the same PAW files. A threshold shift is the vacuum step of a blank, which is the same stack with a layer of HfO₂, less this stack's. The learned potential is poor for open 4f shells, so it melted Y in place of Dy, and only the DFT relaxation tells the two apart. There Dy is trivalent, with its 4f electrons held in the core, so their levels are left out of the gap. In trials with P alone, no chain of bonds joined the silica to the hafnia in 3 of 16 cells. The shift of such a cell is that of two separate faces with the oxide between them, and not of a bonded gate stack.", "check_against_measurements": "This method missed its check: for six elements, differences between mean shifts were 0.32 V off, where 0.25 was allowed and predicting no change gives 0.44. That supports a large change's direction, and not its size. The other quantities are unchecked. Measured with Dy alone, in other stacks: about −0.25 V from a 1 nm cap, of which an unknown share reached the interface (Van Elshocht et al., Journal of Vacuum Science and Technology B 27, 209, 2009). No measured shift was compared for P.", "limits": "There is no silicon channel, gate metal or fixed charge, and the layer was put at the interface by hand. The potentials have no explicit long-range electrostatics. PET-MAD's energies favour large dipoles more than r²SCAN's do, so it probably exaggerates differences between layers. The slab's free faces can set its gap. The melt's height is fixed by an assumed volume for each oxide, which the added thickness mostly repeats.", "note": "This is one small glass. Its step scatters from glass to glass by 0.6 to 1.2 V, depending on the layer, so only the mean of many is a prediction. A state's shares are as our DFT code divides it among the atoms, and another division would give other shares.", "caution": "Some of these results are doubtful; see the notes after them.", "zero_of_the_shifts": "The blank only adds HfO₂ to HfO₂, which should shift nothing, yet its vacuum step lies 0.26 ± 0.05 V from that of the stack with no layer, for an unknown cause. So the zero of these shifts is unsure by about that much, and those from the blank were mostly more negative than the measured ones.", "threshold_shift_of_all_cells_V": {"mean": -0.463, "standard_error": 0.103, "cells": 126, "mean_from_the_stack_with_no_layer": -0.189}, "left_out_of_the_mean_because": "the gap was under 0.2 eV", "r2SCAN": {"vacuum_step_hafnia_less_silica_eV": -0.418, "slab_gap_eV": 0.075, "highest_filled_state_shares": {"Si": 0.04, "O": 0.42, "Hf": 0.0, "P": 0.54, "Dy": 0.0}, "lowest_empty_state_shares": {"Si": 0.0, "O": 0.96, "Hf": 0.04, "P": 0.0, "Dy": 0.0}, "threshold_shift_V": -1.055, "largest_force_left_eV_per_angstrom": 0.076, "dopants": {"Dy": {"effective_coordination_number": 4.87, "oxygen_bond_angstrom": 2.2, "share_of_its_oxygens_on_Si": 0.09, "share_of_its_oxygens_on_Hf": 0.45}, "P": {"effective_coordination_number": 3.75, "oxygen_bond_angstrom": 1.55, "share_of_its_oxygens_on_Si": 0.3, "share_of_its_oxygens_on_Hf": 0.48}}, "Si_O_Si_bridges": 44, "oxygens_on_one_Si": 8, "O_O_bonds": 0}, "structure_from_the_learned_potentials": {"cell_angstrom": [10.5, 10.5, 30.0], "elements": "Si Si O O O O O Si O O Si O O O Si O O O Si O O Si Si O O O O Si O O O O Si O Si O Si O Si O O O O O Si O Si Si Si O O Si Si O O O O O O Si O O O O O Si O Si Si O Si O O O O Hf O Hf Hf Hf O O O O O O Hf Hf Hf O O O Hf Hf Hf O O O O O Hf O O O O Hf Hf O O Hf O Hf O O O Hf Hf O O O Hf Hf O O Hf O Hf Hf O Hf O Hf O O O O O O O O O O O O O O P O O P O P P O P O O O P Dy O O O O O O O Dy O O", "tags": "00011101010000001100100100011011000111101101111110000000010110110001011022212212211211211212211211212222111122221212121212111122212211111111222211111111111111111111111111", "positions_angstrom": [[7.484, 8.54, 6.164], [7.099, 0.85, 6.153], [1.597, 6.34, 5.822], [5.471, 0.474, 11.86], [5.388, 4.611, 12.117], [8.31, 0.09, 11.482], [4.735, 9.194, 8.831], [1.932, 9.17, 11.597], [6.748, 2.186, 5.287], [8.034, 4.401, 11.848], [2.865, 2.581, 6.29], [6.34, 3.605, 7.397], [8.898, 7.745, 6.211], [1.711, 3.65, 5.853], [1.023, 4.974, 6.464], [5.766, 0.5, 7.053], [2.83, 5.145, 12.249], [6.997, 6.7, 11.745], [5.43, 6.338, 5.928], [4.28, 2.982, 5.649], [7.182, 2.299, 11.08], [6.027, 9.98, 8.303], [9.657, 0.68, 7.983], [9.674, 2.61, 11.374], [5.428, 6.012, 7.543], [2.886, 7.628, 7.779], [1.308, 4.886, 8.066], [3.91, 4.041, 11.758], [1.326, 6.282, 10.391], [9.919, 5.189, 6.272], [6.662, 0.286, 9.519], [0.29, 5.584, 12.727], [6.574, 5.019, 8.18], [10.076, 2.051, 8.778], [5.82, 3.424, 5.856], [1.513, 2.863, 10.159], [6.862, 0.684, 11.05], [3.752, 2.512, 12.374], [1.595, 6.193, 12.008], [6.456, 7.503, 5.498], [3.602, 1.258, 10.118], [9.96, 4.584, 9.707], [7.07, 8.876, 7.713], [1.91, 7.757, 12.426], [6.682, 5.184, 11.351], [6.496, 4.939, 9.771], [9.762, 5.922, 13.978], [3.917, 1.01, 11.713], [9.436, 9.642, 10.737], [3.097, 2.569, 7.889], [2.08, 8.963, 5.693], [1.762, 10.338, 6.523], [2.645, 7.499, 6.174], [8.332, 1.097, 7.173], [2.472, 10.2, 7.967], [7.482, 9.965, 5.353], [10.321, 6.966, 8.223], [2.541, 8.774, 10.156], [4.007, 6.961, 5.485], [0.476, 5.757, 9.156], [2.889, 10.35, 12.231], [2.395, 1.121, 5.769], [9.503, 10.05, 9.155], [3.835, 3.866, 10.128], [0.201, 0.15, 6.853], [9.241, 6.435, 7.101], [7.943, 5.784, 7.793], [10.429, 3.05, 9.974], [3.154, 8.936, 8.701], [0.423, 9.779, 11.392], [2.986, 2.636, 9.491], [5.884, 4.93, 5.2], [5.683, 4.206, 22.783], [5.685, 7.706, 22.776], [8.211, 0.712, 22.977], [0.062, 7.719, 20.776], [8.208, 7.711, 22.974], [4.426, 0.706, 24.36], [5.546, 0.8, 20.571], [9.676, 4.208, 24.372], [2.956, 7.703, 22.967], [1.207, 7.908, 19.143], [1.974, 0.496, 19.1], [0.436, 0.719, 22.779], [6.891, 2.518, 21.172], [1.608, 6.107, 21.11], [4.428, 4.204, 24.366], [8.232, 2.49, 19.407], [5.265, 7.768, 20.537], [5.716, 2.458, 24.74], [10.279, 2.844, 15.537], [0.432, 4.206, 22.789], [9.677, 7.709, 24.361], [8.43, 5.739, 19.143], [0.383, 4.104, 20.635], [3.277, 2.452, 24.795], [1.548, 9.385, 21.266], [7.152, 0.754, 19.302], [0.468, 9.461, 24.723], [9.527, 9.491, 21.163], [1.845, 9.457, 23.256], [0.434, 7.705, 22.779], [2.96, 0.709, 22.97], [3.278, 9.454, 24.781], [6.986, 4.155, 19.165], [0.506, 0.513, 20.644], [5.614, 4.3, 20.672], [8.026, 9.044, 17.388], [8.527, 5.964, 24.794], [9.68, 0.71, 24.364], [5.687, 0.716, 22.781], [1.841, 2.456, 23.269], [9.544, 4.055, 19.134], [5.716, 9.457, 24.728], [4.452, 9.659, 20.418], [7.093, 5.959, 23.266], [2.738, 2.387, 19.065], [8.208, 4.209, 22.986], [1.999, 4.284, 19.376], [3.278, 5.959, 24.792], [8.218, 9.505, 19.57], [7.095, 9.461, 23.264], [9.662, 2.221, 20.759], [0.232, 0.556, 16.437], [0.872, 9.565, 17.672], [4.775, 1.115, 18.506], [4.425, 7.704, 24.356], [1.84, 5.953, 23.268], [8.529, 9.46, 24.792], [2.513, 6.324, 19.214], [0.467, 5.961, 24.74], [7.092, 2.46, 23.271], [3.976, 7.621, 18.913], [0.022, 8.013, 16.72], [6.838, 9.452, 21.182], [4.284, 5.794, 20.481], [6.822, 6.067, 21.008], [9.916, 0.014, 18.968], [1.659, 2.35, 21.069], [4.368, 2.632, 20.442], [8.529, 2.459, 24.8], [5.716, 5.958, 24.732], [0.468, 2.456, 24.743], [2.957, 4.205, 22.983], [2.506, 9.29, 16.771], [3.871, 3.032, 17.421], [6.912, 8.005, 17.429], [7.26, 6.526, 17.518], [9.661, 5.794, 20.856], [8.286, 2.889, 12.031], [6.423, 8.339, 18.955], [7.891, 7.899, 12.402], [0.332, 6.518, 16.712], [8.638, 4.932, 14.454], [4.923, 1.939, 17.096], [1.703, 6.129, 17.261], [8.863, 8.147, 11.03], [4.535, 0.853, 16.126], [10.471, 2.018, 16.806], [8.132, 3.196, 15.562], [8.152, 2.364, 13.404], [6.285, 2.559, 16.788], [9.711, 5.753, 17.382], [8.987, 7.659, 19.438], [5.76, 8.315, 16.509], [8.96, 7.255, 13.372], [8.992, 2.129, 17.431], [4.294, 9.512, 17.686], [0.345, 6.206, 15.16], [1.013, 2.545, 17.765]]}, "structure_after_r2SCAN": {"cell_angstrom": [10.5, 10.5, 30.0], "elements": "Si Si O O O O O Si O O Si O O O Si O O O Si O O Si Si O O O O Si O O O O Si O Si O Si O Si O O O O O Si O Si Si Si O O Si Si O O O O O O Si O O O O O Si O Si Si O Si O O O O Hf O Hf Hf Hf O O O O O O Hf Hf Hf O O O Hf Hf Hf O O O O O Hf O O O O Hf Hf O O Hf O Hf O O O Hf Hf O O O Hf Hf O O Hf O Hf Hf O Hf O Hf O O O O O O O O O O O O O O P O O P O P P O P O O O P Dy O O O O O O O Dy O O", "tags": "00011101010000001100100100011011000111101101111110000000010110110001011022212212211211211212211211212222111122221212121212111122212211111111222211111111111111111111111111", "positions_angstrom": [[7.484, 8.54, 6.164], [7.099, 0.85, 6.153], [1.597, 6.34, 5.822], [5.506, 0.51, 11.861], [5.426, 4.646, 12.109], [8.343, 0.113, 11.469], [4.735, 9.194, 8.831], [1.958, 9.212, 11.594], [6.748, 2.186, 5.287], [8.077, 4.416, 11.85], [2.865, 2.581, 6.29], [6.34, 3.605, 7.397], [8.898, 7.745, 6.211], [1.711, 3.65, 5.853], [1.023, 4.974, 6.464], [5.766, 0.5, 7.053], [2.87, 5.182, 12.224], [7.062, 6.712, 11.767], [5.43, 6.338, 5.928], [4.28, 2.982, 5.649], [7.226, 2.312, 11.058], [6.027, 9.98, 8.303], [9.657, 0.68, 7.983], [9.723, 2.616, 11.346], [5.428, 6.012, 7.543], [2.886, 7.628, 7.779], [1.308, 4.886, 8.066], [3.949, 4.072, 11.745], [1.361, 6.302, 10.371], [9.919, 5.189, 6.272], [6.672, 0.291, 9.513], [0.332, 5.672, 12.717], [6.574, 5.019, 8.18], [10.076, 2.051, 8.778], [5.82, 3.424, 5.856], [1.548, 2.867, 10.146], [6.888, 0.692, 11.04], [3.79, 2.549, 12.362], [1.65, 6.238, 11.983], [6.456, 7.503, 5.498], [3.656, 1.284, 10.109], [9.983, 4.592, 9.708], [7.07, 8.876, 7.713], [1.962, 7.794, 12.41], [6.726, 5.21, 11.348], [6.528, 4.945, 9.773], [9.899, 6.187, 13.966], [3.952, 1.045, 11.706], [9.464, 9.665, 10.724], [3.097, 2.569, 7.889], [2.08, 8.963, 5.693], [1.762, 10.338, 6.523], [2.645, 7.499, 6.174], [8.332, 1.097, 7.173], [2.472, 10.2, 7.967], [7.482, 9.965, 5.353], [10.321, 6.966, 8.223], [2.547, 8.795, 10.154], [4.007, 6.961, 5.485], [0.49, 5.77, 9.155], [2.916, 10.392, 12.214], [2.395, 1.121, 5.769], [9.518, 10.048, 9.142], [3.869, 3.895, 10.114], [0.201, 0.15, 6.853], [9.241, 6.435, 7.101], [7.943, 5.784, 7.793], [10.473, 3.061, 9.945], [3.154, 8.936, 8.701], [0.442, 9.799, 11.386], [3.026, 2.654, 9.488], [5.884, 4.93, 5.2], [6.212, 4.907, 22.536], [6.214, 8.408, 22.53], [8.74, 1.414, 22.73], [0.531, 8.368, 20.546], [8.737, 8.412, 22.727], [4.956, 1.407, 24.114], [6.082, 1.588, 20.347], [10.205, 4.91, 24.126], [3.486, 8.404, 22.721], [1.626, 8.546, 18.86], [2.46, 1.217, 18.874], [0.965, 1.42, 22.532], [7.375, 3.193, 20.91], [2.11, 6.823, 20.814], [4.957, 4.905, 24.119], [8.711, 3.216, 19.108], [5.823, 8.335, 20.279], [6.246, 3.159, 24.493], [10.697, 3.358, 15.231], [0.961, 4.908, 22.542], [10.206, 8.411, 24.114], [8.912, 6.416, 18.965], [0.882, 4.807, 20.388], [3.806, 3.153, 24.548], [1.949, 10.069, 20.967], [7.674, 1.45, 19.083], [0.997, 10.162, 24.476], [9.931, 10.236, 20.943], [2.374, 10.158, 23.009], [0.963, 8.406, 22.532], [3.49, 1.411, 22.723], [3.807, 10.155, 24.534], [7.482, 4.862, 18.978], [0.994, 1.288, 20.396], [6.106, 4.976, 20.447], [8.63, 9.608, 17.102], [9.056, 6.666, 24.547], [10.209, 1.412, 24.117], [6.216, 1.418, 22.534], [2.37, 3.158, 23.022], [10.05, 4.744, 18.869], [6.245, 10.159, 24.481], [5.174, 10.263, 20.56], [7.622, 6.66, 23.019], [3.196, 3.092, 18.779], [8.737, 4.911, 22.739], [2.486, 4.987, 19.096], [3.807, 6.66, 24.545], [8.736, 10.209, 19.209], [7.624, 10.162, 23.018], [10.152, 2.91, 20.459], [0.808, 1.169, 16.22], [1.474, 10.185, 17.43], [5.259, 1.586, 18.318], [4.954, 8.405, 24.109], [2.369, 6.655, 23.021], [9.058, 10.161, 24.545], [3.004, 7.024, 18.939], [0.996, 6.662, 24.493], [7.622, 3.162, 23.024], [4.401, 8.463, 18.764], [0.681, 8.709, 16.287], [7.404, 10.115, 20.894], [4.789, 6.447, 20.107], [7.29, 6.786, 20.728], [10.489, 0.585, 18.726], [2.169, 3.066, 20.79], [4.891, 3.323, 20.121], [9.058, 3.16, 24.553], [6.245, 6.659, 24.486], [0.998, 3.157, 24.496], [3.486, 4.907, 22.736], [3.088, 10.01, 16.48], [4.448, 3.56, 17.181], [7.472, 8.619, 17.154], [7.733, 7.147, 17.371], [10.152, 6.448, 20.664], [8.34, 2.906, 11.978], [6.86, 9.11, 18.598], [7.91, 7.975, 12.348], [0.838, 7.204, 16.466], [8.779, 5.234, 14.536], [5.541, 2.492, 16.999], [2.246, 6.809, 16.938], [8.868, 8.17, 10.978], [5.37, 1.488, 15.89], [11.014, 2.633, 16.527], [8.492, 3.354, 15.353], [8.251, 2.391, 13.365], [6.924, 3.136, 16.963], [10.286, 6.66, 17.396], [9.363, 8.339, 19.361], [6.406, 8.866, 16.117], [9.045, 7.464, 13.339], [9.583, 2.687, 17.252], [4.953, 10.085, 17.216], [0.561, 6.625, 15.032], [1.575, 3.257, 17.405]]}, "notes_on_the_results": {"known_limit": "Where our DFT code holds a lanthanide's 4f shell in the core, it uses pslibrary's PAW files with an added f projector. That projector was set by agreement with VASP, so a repeat in VASP isn't wholly independent. "}, "run_times": ["melt and quench of 2 cells with the learned potential PET-MAD, 64 runs (170 atoms): 3,767 to 6,128 s each on 4 vCPUs (AMD EPYC).", "r²SCAN relaxation in our DFT code, 128 runs (170 atoms): 126 to 942 s each on 16 vCPUs (AMD EPYC, Intel Xeon).", "HSE06 single point in our DFT code, 4 runs (170 atoms): 458 to 932 s each on 16 vCPUs (AMD EPYC, Intel Xeon)."]}